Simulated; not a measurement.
{"formula": "Rb2Si2S5", "space_group": "C2/c", "property": "effective masses", "method": {"name": "r²SCAN+rVV10 without spin–orbit coupling or phonons, as the bare bands' conductivity masses, averaged over each edge's carriers at 300 K", "program": "The DFT code and BoltzTraP2 26.3.1", "known_error": "We have no test on bands as narrow as its holes', whose masses depend strongly on the functional, and whose real carriers often hop as small polarons, while in our tests the electrons' masses of 12 semiconductors were 8% off HSE06's."}, "notes": ["A carrier's mass is the harmonic mean over directions.", "The distance to the next band is the least at one k-point, among the states within 0.1 eV of the edge.", "The remaining notes are on the crystal's structure and ground state.", "The gap in r²SCAN+rVV10 is typically 20 to 30% too narrow, by our tests."], "structure": {"cell": {"a": 15.058, "b": 15.126, "c": 9.01, "beta": 106.72}, "sites": [["Rb", "8f", 0.1345, 0.071, 0.1381], ["Rb", "8f", 0.1547, 0.3635, 0.3743], ["Si", "8f", 0.0646, 0.2054, 0.6181], ["Si", "8f", 0.1057, 0.3718, 0.9005], ["S", "4e", 0, 0.5464, 0.25], ["S", "4e", 0, 0.8797, 0.25], ["S", "8f", 0.0423, 0.2856, 0.0324], ["S", "8f", 0.117, 0.1298, 0.4764], ["S", "8f", 0.1699, 0.2876, 0.7649], ["S", "8f", 0.2046, 0.4454, 0.0505]], "relaxed_in": "r²SCAN+rVV10", "starting_structure": "a calculated one from the Materials Cloud three-dimensional crystals database, as copied in the data set Massive Atomic Diversity"}, "values": {"electron_mass_mₑ": 1.2, "electron_masses_by_direction_mₑ": {"along b": 0.86, "at 5° from a": 0.96, "at 5° from the normal to the ab plane": 4.7}, "electron_density_of_states_mass_mₑ": 1.4, "effective_density_of_conduction_states_at_300_K_per_cm3": 4e+19, "conduction_bottom_at": "Γ", "distance_to_the_next_conduction_band_eV": 0.02, "hole_mass_mₑ": 4.7, "hole_masses_by_direction_mₑ": {"at 6° from the normal to the bc plane": 2.9, "along b": 4.2, "at 6° from c": 17}, "hole_density_of_states_mass_mₑ": 7.2, "effective_density_of_valence_states_at_300_K_per_cm3": 4.8e+20, "valence_top_at": "Γ", "distance_to_the_next_valence_band_eV": 0.0}, "ground_state": {"method": "r²SCAN+rVV10", "program": "dft", "energy_above_hull_meV_per_atom": 0, "magnetic_order": "none"}, "run_times": {"this_property": ["r²SCAN+rVV10 single point with band energies, 7 runs (36 atoms, 12 k-points): from 11 s (bands at 1 k-point) to 2.6 min (bands at 320 k-points) on 16 vCPUs (AMD EPYC), summing to 7.3 min.", "BoltzTraP2, band interpolation and Boltzmann transport (36 atoms, 14 bands, 418 irreducible k-points): 10 s on 4 vCPUs (Intel Xeon).", "Together these used 2.0 vCPU-hours."]}}